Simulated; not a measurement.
{"series": "The hops that limit the travel of guests with a vacancy of Cd in zinc-blende CdTe, at the charge -1", "what_changes": "the guest", "about": "These values are gathered from the members' own records, and the series may have further members that aren't given here. A pair of members is compared in the methods that have both. The methods disagree on it if two put it in opposite orders, each by more than any stated margin, and it's otherwise too close to tell if one is within that margin. Signs are counted likewise. A percentage is null where the mean size is within the margin. Agreement between methods doesn't show that they're right.", "quantities": [{"quantity": "the migration volume, in Å³", "methods_and_checks": ["Plane-wave PAW DFT, from supercells' stresses, with each method on its own lattice. This kind missed its check against measurements. The main methods missed five measured migration volumes, all small, by 93% of their mean size on average. Only one was in a host with a gap, germanium, where r²SCAN has the right sign but over twice the size. No saddle's anisotropy was checked. A migration volume can depend on the supercell's size, mostly in oxides and Ge. In r²SCAN a larger supercell changed 13 of 77 migration volumes by over 10% and 0.5 Å³, with a median of 19% among those. Ten of them were among the 32 in oxides, and two among the five in Ge."], "members": [{"member": "Al on a site of Cd paired with a vacancy of Cd", "note": "The atom that moves most is Al.", "r²SCAN": -10.3, "HSE06": -10.7, "PBEsol": -10.1}, {"member": "In on a site of Cd paired with a vacancy of Cd", "note": "The atom that moves most is In.", "r²SCAN": -7.0, "HSE06": -7.1, "PBEsol": -4.9}, {"member": "Sc on a site of Cd paired with a vacancy of Cd", "note": "The atom that moves most is Cd.", "r²SCAN": -2.3, "HSE06": -1.5, "PBEsol": -0.2}], "agreement": {"margin": 0.7, "all methods": {"on_each_member's_sign": {"agree": 2, "disagree": 0, "too_close_to_tell": 1}, "on_each_pair's_order": {"agree": 3, "disagree": 0}}, "HSE06 against r²SCAN": {"on_each_member's_sign": {"agree": 3, "disagree": 0}, "on_each_pair's_order": {"agree": 3, "disagree": 0}, "mean_difference": 0.1, "mean_absolute_difference_as_percent_of_the_mean_size": 6.6, "mean_absolute_difference_in_changes_between_members_as_percent_of_their_mean_size": 15.0}, "PBEsol against r²SCAN": {"on_each_member's_sign": {"agree": 2, "disagree": 0, "too_close_to_tell": 1}, "on_each_pair's_order": {"agree": 3, "disagree": 0}, "mean_difference": 1.47, "mean_absolute_difference_as_percent_of_the_mean_size": 22.4, "mean_absolute_difference_in_changes_between_members_as_percent_of_their_mean_size": 23.7}}}]}